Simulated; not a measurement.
{"what": "The least recoil energy that knocks SiBr₃ off a surface, as in sputtering and in the ion step of plasma atomic layer etching", "surface": "bare Si(100), with buckled dimers (p(2×2)), then modified (added Br: 10 in the cell, or 8.5 per nm²)", "kick": "It's given to the group SiBr₃, led by its Si, along the outward normal. All its atoms get the same velocity, whereas a real collision usually hits one. Of a recoil of the Si alone, only 10% would be the motion of the group as a whole, so its threshold could be quite different.", "series": "Other records change the material, its ending, the modifier, its coverage, the kicked atoms or the angle.", "method": "Born–Oppenheimer molecular dynamics in plane-wave PAW DFT, with r²SCAN in VASP, a cutoff of 400 eV and no dipole correction. It has a shifted 2×2 mesh, Gaussian smearing of 0.08 eV, whose free energy it follows, and the PAW files Br, H and Si.", "search": "The kicked atoms are given one common velocity, and the rest start still, at 0 K. Velocity Verlet moves them on VASP's forces, with no thermostat and a time step that keeps each move under about 0.1 Å. As bonds stretch, the electrons are solved again from spin-polarised starts, and a lower state is taken. A trial near the threshold then goes back to about where that state became the lower. The energy that it still gains is added to the outward motion of the kicked atoms and their ligands. A trial ends once the leading atom has turned back, or has come clear, with whatever it carries, by 2.5 Å more than the covalent radii's sum and at least 4 Å, or by 0.8 Å less once it's over the whole slab and pulled by under 0.2 eV/Å. One that does neither in 1.6 ps or 700 steps, or that nears the slab's next image, counts as not leaving. One that is clear counts as leaving if it has energy to spare. That is its kinetic energy along the normal, less the binding that remains and the numerical drift of the total energy, of which a hot molecule, or one with atoms that weren't kicked, is charged only its rise's share. The binding comes from the slab and the fragment calculated apart, each neutral and as it stands. Kicks are tried until one that takes it off and one that doesn't lie within 6%. That assumes that a stronger kick never does less, which can fail where the atom runs into others or can take them with it. Where that seemed likely, a weaker kick was tried too.", "limits": "This is one site and one direction, and counts only the first flight. What leaves is taken to be neutral, and the electrons stay in their lowest state that was found. Their total spin is free to change, which a real flight may be too quick for, and would then cost more. There are no vibrations, which would spread the threshold, and no spin–orbit coupling, which would lower it for a heavy open-shell atom. It isn't the ion energy at which sputtering begins, since an ion passes on only part of its energy, and that has to be turned outwards.", "check_against_measurements": "Three thresholds in r²SCAN were checked against electron-beam damage. A threshold's largest part is the energy to free an atom, which was checked by 24 elements' cohesive energies, without zero-point or spin–orbit terms. In r²SCAN those are a mean of 0.36 eV (6%) off, and the differences between elements 0.51 eV (25%), of which 94% have the right sign. The three thresholds meet the marks that were set beforehand, but those differences miss theirs, of 20%, so a comparison between elemental solids is rough. Si's own cohesive energy is 4.67 eV, 0.2% over its sublimation enthalpy at 298 K (CODATA, 1989). Its bonds to other elements weren't checked.", "slab": "Br₁₀H₁₆Si₅₆, over 118 Å². The slab was cut from the bulk crystal, with 7 atomic layers and an H-capped back. The lowest 2 layers and their H are held. Of the surface before its modification: The p(2×2) buckling stands in for the real face's closely related c(4×2). The modified layer is the lowest, in r²SCAN+rVV10 in our DFT code, of those that learned potentials proposed after 7,427 trial structures. A plasma leaves a layer that is less ordered, and often thicker. Its lattice is r²SCAN+rVV10's, from our DFT code. Its free atoms were relaxed in r²SCAN in VASP, to a largest force of 0.02 eV/Å.", "threshold_in_r²SCAN": {"eV": 2.58, "between_eV": [2.529, 2.623], "found": "where the spare energy vanishes, by interpolation", "the_Si_leaves_just_above_it_as": "SiBr₃", "ratio_to_the_frozen_removal_energy": 1.1}, "the_kicked_atoms": {"about": "In r²SCAN, before the kick. Bonds are judged by distance, up to 1.25 times the covalent radii's sum, but none is counted between a compound's cations, and only one for an H on a non-metal. Bader's charges scatter by about 0.1 e between like atoms, and divide a bond between the host's own atoms unreliably.", "kicked_mass_Da": 267.8, "depth_of_the_Si_under_the_highest_atom_Å": 1.48, "bonds_to_the_rest_Å": {"Si–Si": [2.4]}, "bonds_within_the_group_Å": {"Si–Br": [2.2, 2.21, 2.21]}, "Bader_charges_e": {"the_kicked_Si": 1.78, "the_whole_group": -0.16, "mean_of_the_atoms_that_hold_it": {"Si": 0.13}}, "the_slab's_gap_on_these_k_points_eV": 1.02}, "frozen_removal_energy": {"about": "The energy to take the kicked atoms far away with every atom frozen, theirs and the slab's, as single points on the r²SCAN structure. The slab and the free atoms are each neutral, and each the lowest that a few starting spins led to. The other methods start from r²SCAN's electronic states, and only rVV10 has long-range dispersion. Nothing relaxes, so it's more than a desorption energy.", "eV": {"r²SCAN": 2.35, "r²SCAN+rVV10": 2.82, "PBEsol": 2.53, "RPBE": 1.49, "HSE06": 2.22}, "the_methods": "agree that it costs energy", "spread_eV": 1.34, "spread_%_of_r²SCAN's": 56.9, "moments_in_r²SCAN_μB": {"free SiBr₃": 1, "the slab that is left": 1.0}}, "trials_in_r²SCAN": [{"kick_eV": 2.352, "outcome": "the Si turned back", "after_fs": 342, "steps_calculated": 88, "highest_rise_of_the_group's_centre_Å": 1.68, "gained_by_changes_of_spin_state_eV": 0.01, "drift_of_the_total_energy_%_of_the_kick": 0.1}, {"kick_eV": 2.529, "outcome": "SiBr₃ comes clear, but would fall back", "after_fs": 866, "steps_calculated": 220, "highest_rise_of_the_group's_centre_Å": 2.74, "kinetic_energy_along_the_normal_eV": 0.02, "binding_that_remains_eV": 0.11, "spare_eV": -0.13, "gained_by_changes_of_spin_state_eV": 0.03, "drift_of_the_total_energy_%_of_the_kick": 1.8}, {"kick_eV": 2.623, "outcome": "SiBr₃ leaves", "after_fs": 644, "steps_calculated": 166, "highest_rise_of_the_group's_centre_Å": 2.89, "spare_eV": 0.1, "gained_by_changes_of_spin_state_eV": 0.03, "drift_of_the_total_energy_%_of_the_kick": -3.8}, {"kick_eV": 2.72, "outcome": "SiBr₃ leaves", "after_fs": 640, "steps_calculated": 165, "highest_rise_of_the_group's_centre_Å": 3.09, "binding_that_remains_eV": 0.06, "spare_eV": 0.16, "gained_by_changes_of_spin_state_eV": 0.02, "drift_of_the_total_energy_%_of_the_kick": -4.9}, {"kick_eV": 3.268, "outcome": "SiBr₃ leaves", "after_fs": 334, "steps_calculated": 86, "highest_rise_of_the_group's_centre_Å": 2.79, "kinetic_energy_along_the_normal_eV": 0.38, "binding_that_remains_eV": 0.08, "spare_eV": 0.36, "gained_by_changes_of_spin_state_eV": 0.03, "drift_of_the_total_energy_%_of_the_kick": -1.8}, {"kick_eV": 3.591, "outcome": "SiBr₃ leaves", "after_fs": 282, "steps_calculated": 73, "highest_rise_of_the_group's_centre_Å": 2.76, "kinetic_energy_along_the_normal_eV": 0.6, "binding_that_remains_eV": 0.08, "spare_eV": 0.55, "gained_by_changes_of_spin_state_eV": 0.03, "drift_of_the_total_energy_%_of_the_kick": -1.1}], "the_slowest_flight_that_left": {"about": "In r²SCAN, after the kick of 2.623 eV. The rise, the kinetic energy and the pull are along the normal, for the centre of mass of the kicked atoms with any ligands that hung on them, less any that have broken away. Their moment is that within the PAW spheres, which hold only part of it.", "columns": ["fs", "rise_Å", "kinetic_energy_eV", "the_cell's_potential_energy_eV", "pull_back_eV_per_Å", "moment_μB"], "rows": [[39.58, 0.52, 2.12, 0.36, 1.36, 0.0], [83.3, 1.01, 1.38, 1.05, 1.76, 0.0], [146.89, 1.51, 0.47, 1.78, 1.68, 0.0], [293.96, 2.01, 0.1, 1.98, -0.05, 0.52], [484.74, 2.51, 0.08, 2.13, 0.04, 0.54]], "hardest_pull_eV_per_Å": 1.86, "at_a_rise_of_Å": 1.26, "as_SiBr₃_comes_clear": {"angle_from_the_normal_deg": 19, "kinetic_energy_of_its_sideways_motion_eV": 0.01, "kinetic_energy_of_its_rotation_and_vibration_eV": 0.02, "kinetic_energy_of_the_slab_eV": 0.42, "largest_move_of_an_atom_of_the_slab_Å": 1.14}}, "tests_of_the_method": {"The frozen removal energy in r²SCAN on a Γ-centred 3×3 mesh": {"eV": 2.35, "difference_eV": 0.0, "difference_%": 0.0}}, "structure": {"about": "In Å, with atoms counted from 0.", "cell": [[10.872, 0.0, 0.0], [0.0, 10.872, 0.0], [0.0, 0.0, 26.8]], "symbols": ["Si", "Si", "Si", "Si", "Si", "Si", "Si", "Si", "Si", "Si", "Si", "Si", "Si", "Si", "Si", "Si", "H", "H", "H", "H", "H", "H", "H", "H", "H", "H", "H", "H", "H", "H", "H", "H", "Si", "Si", "Si", "Si", "Si", "Si", "Si", "Si", "Si", "Si", "Si", "Si", "Si", "Si", "Si", "Si", "Si", "Si", "Si", "Si", "Si", "Si", "Si", "Si", "Si", "Si", "Si", "Si", "Si", "Si", "Si", "Si", "Si", "Si", "Si", "Si", "Si", "Si", "Si", "Si", "Br", "Br", "Br", "Br", "Br", "Br", "Br", "Br", "Br", "Br"], "positions": [[5.436, 5.436, 2.928], [8.154, 8.154, 2.928], [5.436, 0.0, 2.928], [8.154, 2.718, 2.928], [0.0, 5.436, 2.928], [2.718, 8.154, 2.928], [0.0, 0.0, 2.928], [2.718, 2.718, 2.928], [9.513, 6.795, 4.287], [1.359, 9.513, 4.287], [9.513, 1.359, 4.287], [1.359, 4.077, 4.287], [4.077, 6.795, 4.287], [6.795, 9.513, 4.287], [4.077, 1.359, 4.287], [6.795, 4.077, 4.287], [4.622, 4.638, 2.007], [6.25, 6.233, 2.007], [7.356, 7.339, 2.007], [8.951, 8.968, 2.007], [4.644, 10.056, 2.0], [6.227, 0.815, 2.0], [7.338, 1.927, 2.0], [8.969, 3.509, 2.0], [0.791, 6.251, 2.0], [10.08, 4.62, 2.0], [3.533, 8.945, 2.0], [1.903, 7.362, 2.0], [0.814, 0.798, 2.007], [10.057, 10.074, 2.007], [1.92, 1.904, 2.007], [3.515, 3.532, 2.007], [8.168, 5.41, 5.67], [-0.012, 8.161, 5.646], [8.141, 0.012, 5.643], [10.855, 2.743, 5.638], [2.685, 5.468, 5.624], [5.425, 8.163, 5.639], [2.728, 10.865, 5.668], [5.497, 2.663, 5.629], [1.319, 6.81, 7.037], [4.092, 9.492, 7.058], [1.349, 1.401, 6.963], [4.1, 4.064, 6.824], [6.771, 6.784, 6.963], [9.488, 9.532, 6.98], [6.843, 1.339, 7.098], [9.537, 4.058, 7.091], [0.021, 5.436, 8.478], [2.708, 8.124, 8.417], [-0.032, 0.065, 8.295], [2.762, 2.811, 8.217], [5.354, 5.393, 8.232], [8.128, 8.137, 8.301], [5.471, 10.825, 8.455], [8.227, 2.683, 8.522], [3.809, 6.44, 9.667], [6.773, 9.351, 9.806], [4.039, 1.429, 9.597], [6.749, 4.136, 9.644], [9.441, 6.821, 9.762], [1.318, 9.596, 9.637], [9.667, 1.339, 9.933], [1.704, 4.287, 9.705], [0.565, 2.935, 13.361], [5.678, 7.445, 10.917], [2.311, 0.497, 10.843], [5.315, 2.85, 10.944], [7.566, 5.921, 10.915], [10.462, 8.63, 10.872], [8.678, 10.221, 11.024], [0.774, 2.367, 11.043], [-1.363, 2.299, 14.217], [4.101, 14.99, 12.324], [6.538, 1.636, 12.319], [2.058, 2.242, 14.839], [0.708, 5.137, 13.38], [3.26, -0.235, 12.712], [0.434, -2.538, 12.916], [7.965, 5.368, 13.026], [5.193, 7.752, 13.071], [8.256, 9.955, 13.217]], "held_atoms": [0, 1, 2, 3, 4, 5, 6, 7, 8, 9, 10, 11, 12, 13, 14, 15, 16, 17, 18, 19, 20, 21, 22, 23, 24, 25, 26, 27, 28, 29, 30, 31], "kicked_atoms": [64, 72, 75, 76], "direction_of_the_kick": [0, 0, 1], "moves_of_over_0.2_Å_by_the_end_of_the_trial_at_2.623_eV": {"Si 56": [0.11, 0.17, 0.13], "Si 64": [0.11, -0.23, 2.91], "Si 65": [0.11, 0.17, 0.03], "Si 71": [-0.05, 0.01, -0.76], "Br 72": [-0.01, -0.35, 2.5], "Br 73": [0.14, 0.14, 0.1], "Br 74": [-0.28, -0.29, -0.06], "Br 75": [0.13, -0.97, 2.24], "Br 76": [0.21, -0.46, 3.92], "Br 77": [-0.92, 0.54, 0.39], "Br 78": [0.23, -0.57, -0.23], "Br 80": [0.24, 0.58, -0.03], "Br 81": [0.73, 0.73, 0.0]}}, "run_times": ["r²SCAN relaxation in VASP (82 atoms): 765 s on 32 vCPUs (AMD EPYC).", "single point in VASP (r²SCAN), 9 runs (78 to 82 atoms): 69 to 1,101 s each on 32 vCPUs (AMD EPYC, Intel Xeon).", "single points of a free atom or molecule in VASP, in several spin states (r²SCAN), 6 runs (4 atoms): 45 to 89 s each on 16 vCPUs (AMD EPYC, Intel Xeon).", "a leg of a r²SCAN trajectory in VASP, 12 runs (82 atoms): 529 to 4,599 s each on 32 vCPUs (AMD EPYC, Intel Xeon).", "single points in VASP (r²SCAN, r²SCAN+rVV10, PBEsol, RPBE), 2 runs (78 to 82 atoms): 193 to 235 s each on 32 vCPUs (AMD EPYC).", "single points of a free atom or molecule in VASP, in several spin states (r²SCAN, r²SCAN+rVV10, PBEsol, RPBE) (4 atoms): 85 s on 16 vCPUs (AMD EPYC).", "r²SCAN single point in VASP, with Bader's charges by critic2 (82 atoms): 114 s on 32 vCPUs (Intel Xeon).", "single points in VASP (r²SCAN, HSE06), 2 runs (78 to 82 atoms): 814 to 1,070 s each on 32 vCPUs (AMD EPYC).", "single points of a free atom or molecule in VASP, in several spin states (r²SCAN, HSE06) (4 atoms): 88 s on 16 vCPUs (Intel Xeon)."]}